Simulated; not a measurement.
{"formula": "AgCuIrO4", "space_group": "Imma", "property": "relaxed structure and formation energy", "method": {"name": "r²SCAN+U (U = 3 eV on Cu)", "program": "our DFT code", "known_error": "On oxides, oxysalts and halides of mono- and divalent Cu in our tests, each left out of the fit of its elements' energies, it missed measured formation enthalpies by 0.02 eV per atom on average. Its competing phases and elements may have used any of our builds. Put on one zero, their energies agreed within 0.13 meV per atom in nine of ten, but about one magnetic run in fifty ended in another state."}, "notes": ["A learned potential took the relaxation's first steps, and DFT finished it. No distortion of lower symmetry was looked for, except any that an order of spins or orbitals brings, so the crystal may be unstable against one.", "The values with spin–orbit coupling rest on a further run, with no atom moved and the spins started along c. All the others leave it out. In our tests on six compounds, our DFT code and VASP differed by 0.01 eV per atom on average in the coupling's effect on the formation energy.", "The hull is built from a list of measured and predicted phases of these elements, in the same method. Most of those were relaxed by a learned potential and then loosely by DFT, which in a few left the potential's cell as it was.", "The energies of the metals with a U, and of O₂, F₂ and Cl₂, each have a shift that is fitted to measured formation enthalpies.", "The states at the Fermi level are averaged over about 0.1 eV.", "A label such as O1 counts that element's sites, in the structure's order.", "The formation energy is relative to fcc Ag, Cu's fitted energy, fcc Ir and O₂'s fitted energy.", "Our list of phases has no other structure of this formula, so none was compared.", "The magnetic orders were compared without spin–orbit coupling, which is strong on Ir, and can change which is lowest.", "r²SCAN+U can choose the wrong magnetic order, or give one to a crystal that really has none."], "caution": "Some of these results are doubtful; see the notes after them.", "structure": {"cell": {"a": 5.659, "b": 6.187, "c": 9.848}, "sites": [["Ag", "4e", 0, 0.25, 0.6707], ["Cu", "4c", 0.25, 0.25, 0.25], ["Ir", "4a", 0, 0, 0], ["O", "8h", 0, 0.0452, 0.1977], ["O", "8i", 0.2187, 0.25, 0.9881]], "relaxed_in": "r²SCAN+U (U = 3 eV on Cu)", "before_relaxation": {"source": "a calculated one from the Alexandria database", "space_group": "Imma", "cell": {"a": 5.725, "b": 6.286, "c": 9.935}, "sites": [["Ag", "4e", 0, 0.25, 0.6732], ["Cu", "4c", 0.25, 0.25, 0.25], ["Ir", "4a", 0, 0, 0], ["O", "8h", 0, 0.0503, 0.1993], ["O", "8i", 0.2141, 0.25, 0.982]]}}, "values": {"formation_energy_eV_per_atom": -0.702, "energy_above_hull_meV_per_atom": 48, "band_gap_eV": 0.0, "states_at_fermi_level_per_eV_per_atom": 0.34, "unenhanced_sommerfeld_coefficient_mJ_per_K2_per_mol_of_atoms": 0.81, "density_g_per_cm3": 8.24, "volume_Å3_per_atom": 12.31, "magnetic_order": "ferrimagnetic", "kind_of_order_is_decided_in_this_method": true, "net_moment_μB_per_formula_unit": 0.98, "formation_energy_with_spin_orbit_eV_per_atom": -0.718, "band_gap_with_spin_orbit_eV": 0.0, "states_at_fermi_level_with_spin_orbit_per_eV_per_atom": 0.55, "dimensions_of_bonding": 3, "is_polar": false, "nearest_neighbours_Å": {"Cu–O": 1.97, "Ir–O": 1.97, "Ag–O": 2.23}, "neighbours": {"Ag": "4 O (2 at 2.23 and 2 at 2.24 Å) [AgO₄ tetrahedron, angles 91 to 114°]", "Cu": "6 O (4 at 1.97 and 2 at 2.59 Å)", "Ir": "6 O (2 at 1.97 and 4 at 1.98 Å) [IrO₆ octahedron, angles 77 to 103°]", "O1": "1 Ir at 1.97 Å, 2 Cu at 1.97 Å and 1 Ag at 2.24 Å", "O2": "2 Ir at 1.98 Å (102° apart), 1 Ag at 2.23 Å and 1 Cu at 2.59 Å"}, "shortest_distances_of_other_pairs_Å": {"Cu–Cu": 2.83, "Ir–Ir": 3.09, "Ag–Ag": 3.23, "Cu–Ir": 3.23, "Ag–Cu": 3.49, "Ag–Ir": 3.59}, "lowest_mixture_of_other_formulas": [{"formula": "Ag2Ir2O7", "space_group": "Fd-3m", "share_of_atoms": 0.393, "formation_energy_eV_per_atom": -0.694, "structure_is_from": "Alexandria"}, {"formula": "CuO", "space_group": "C2/c", "share_of_atoms": 0.286, "formation_energy_eV_per_atom": -0.813, "structure_is_from": "the Materials Project"}, {"formula": "IrO2", "space_group": "P4_2/mnm", "share_of_atoms": 0.214, "formation_energy_eV_per_atom": -1.048, "structure_is_from": "the Materials Project"}, {"formula": "Ag2O", "space_group": "Pn-3m", "share_of_atoms": 0.107, "formation_energy_eV_per_atom": -0.197, "structure_is_from": "the Materials Project"}], "energy_above_that_mixture_meV_per_atom": 48}, "notes_on_the_results": {"notes": ["Through its 4 O, Ag shares corners with 6 Cu and 6 Ir. Through its 6 O, Cu shares edges with 2 Cu and 4 Ir, and corners with 6 Ag. Through its 6 O, Ir shares edges with 4 Cu and 2 Ir, and corners with 6 Ag.", "Occupations of the d shells' natural orbitals, out of 1 for each spin, with U = 3 eV on Cu: Cu, majority 1.00 × 2, 0.99, 0.98, 0.95 and minority 1.00 × 3, 0.98, 0.44.", "The electrons with a U may settle in several states, and this is the lowest that a search found in this cell.", "Spin–orbit coupling's change in the states at the Fermi level is so large that it may come from a sharp peak in the density of states, and is then unreliable.", "The crystal comes out as a metal with its U, which suits insulators: a U favours moments, and an order of charges or orbitals that would open a gap can be missed."]}, "run_times": {"relaxation_and_ground_state": ["The learned potential PET-MAD, first guess at the structure, which DFT may not use (14 atoms): 14 s on 4 vCPUs (AMD EPYC).", "Our DFT code, r²SCAN+U single point, 2 runs (14 atoms, spin-polarised): 3.5 min (72 k-points) and 5.3 min (180 k-points, light settings) on 4 vCPUs.", "Our DFT code, r²SCAN+U single point (14 atoms, 180 k-points, spin-polarised, light settings): 2.9 min on 16 vCPUs (AMD EPYC).", "Our DFT code, r²SCAN+U search for the lowest filling of the orbitals, 2 runs (14 atoms, 16 k-points, spin-polarised, light settings): 14 to 32 s each on 4 vCPUs.", "Our DFT code, r²SCAN+U single point, 7 runs (14 atoms): from 9 s (32 k-points, spin-polarised, light settings) to 27 s (180 k-points, spin-polarised, light settings) on 4 vCPUs, summing to 2.2 min.", "Our DFT code, r²SCAN+U single point, 10 runs (spin-polarised): from 8 s (14 atoms, 6×6×6 k-mesh, light settings) to 2.0 min (28 atoms, 288 k-points) on 16 vCPUs (AMD EPYC), summing to 6.0 min.", "Our DFT code, r²SCAN+U relaxation, 2 runs (spin-polarised): 30 s (14 atoms, 240 k-points, 7 steps) and 2.4 min (28 atoms, 135 k-points, 6 steps) on 16 vCPUs.", "Our DFT code, r²SCAN+U single point with band energies, 3 runs (14 atoms, 576 k-points, spin-polarised): from 19 s (bands at 17 k-points) to 32 s (bands at 225 k-points) on 16 vCPUs (AMD EPYC), summing to 75 s.", "Our DFT code, r²SCAN+U single point with density of states (14 atoms, 5×5×5 k-mesh, 10×10×10 k-mesh for the density of states, spin-polarised): 21 s on 16 vCPUs (AMD EPYC).", "Our DFT code, r²SCAN+U+SOC single point with density of states (14 atoms, 5×5×5 k-mesh, 10×10×10 k-mesh for the density of states): 53 s on 16 vCPUs (AMD EPYC).", "Together these used 4.6 vCPU-hours."]}}